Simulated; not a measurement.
{"formula": "La2Rh3AuGe4", "space_group": "P-4m2", "property": "Mössbauer parameters", "of": {"nucleus": "197Au"}, "method": {"name": "r²SCAN", "program": "dft", "known_error": "Those of linear gold(I) were 11 to 38% too small, and those of square-planar gold(III) up to 1.9 mm/s off, most of all where the measured one is near zero."}, "notes": ["Spin–orbit coupling is left out, which can move the gradients at and beside Au. In our tests it moved some heavy elements' by next to nothing, and Bi's in Bi₂Se₃ by over half.", "The line was fitted to shifts from −1.47 to +2.45 mm/s, so one outside that range may be further off."], "structure": {"cell": {"a": 4.36, "c": 10.093}, "sites": [["La", "2g", 0, 0.5, 0.2592], ["Rh", "1a", 0, 0, 0], ["Rh", "2g", 0, 0.5, 0.6204], ["Au", "1b", 0.5, 0.5, 0], ["Ge", "1c", 0.5, 0.5, 0.5], ["Ge", "1d", 0, 0, 0.5], ["Ge", "2g", 0, 0.5, 0.8624]], "relaxed_in": "r²SCAN", "starting_structure": "a calculated one from the Alexandria database"}, "values": {"sites": {"Au": {"isomer_shift_mm_per_s": null, "quadrupole_splitting_mm_per_s": 0.63, "Vzz_1e21_V_per_m2": 5.98, "asymmetry": 0, "Vzz_axis": "along c"}}}, "ground_state": {"method": "r²SCAN", "program": "dft", "energy_above_hull_meV_per_atom": 57, "magnetic_order": "none"}, "notes_on_the_results": {"notes": ["The parameters are for atoms at rest. Velocities are for the γ ray of 77.3 keV. The splitting has the sign of eQVzz, for the ground level's tabulated quadrupole moment Q of +547 mb (Stone, IAEA, INDC(NDS)-0833, 2021).", "At Au the isomer shift comes out as +2.63 mm/s.", "By Löwdin's projections in the DFT code, Au's d orbitals hold 9.54 electrons, and dxy + dx²−y² − (dxz + dyz)/2 − dz² is +0.01, with z along the axis of Vzz. These counts move charge from anions to cations, so they compare only between sites with like neighbours, and to about 0.03 electron. A positive imbalance makes Vzz more positive, but uneven p orbitals, which aren't counted, often outweigh it.", "The isomer shift is against a source in Pt, from the density at the nucleus by a straight line that is fitted to the measured shifts of 12 sites. It misses those by nearly a fifth of their range, so the shift isn't given as a value."]}, "run_times": {"this_property": ["r²SCAN single point with electric field gradients (10 atoms, 2,028 k-points): 3.0 min on 4 vCPUs (Intel Xeon).", "r²SCAN single point with electric field gradients on a coarser k-mesh as a check (10 atoms, 968 k-points): 93 s on 4 vCPUs (Intel Xeon).", "r²SCAN single point (10 atoms, 486 k-points): 46 s on 4 vCPUs (AMD EPYC).", "Together these used 21 vCPU-minutes."]}}